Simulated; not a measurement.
{"formula": "TlMgVBr6", "space_group": "C2", "property": "Bader charges", "method": {"name": "r²SCAN+U+rVV10 (U = 1 eV on V), with Bader's analysis of the density", "program": "our DFT code", "known_error": "In our tests on over 100 crystals, our DFT code's and VASP's mean charges of an element differed by 0.01 e in the median, and by about 0.3 e at most, in perchlorates, where our DFT code's match a calculation with all the electrons."}, "notes": ["A Bader charge is not an oxidation state: in a salt it's usually smaller, and in an alloy it also counts how the atoms share the space.", "Our own script averages the atoms' charges, and gives any maximum of the density on a bond between two like atoms of a non-metal or metalloid to those atoms.", "The values leave out spin–orbit coupling.", "The remaining notes are on the crystal's structure and ground state.", "In our tests on five chlorides and bromides, the gap in r²SCAN with a U was up to 1.5 eV too narrow.", "r²SCAN+U+rVV10 can choose the wrong magnetic order, or give one to a crystal that really has none.", "With a U, an order of the d orbitals can distort a crystal far more than it really does."], "caution": "The crystal's structure or ground state is in some doubt; see the notes after the results.", "structure": {"cell": {"a": 6.77, "b": 11.707, "c": 7.051, "beta": 90.64}, "sites": [["Tl", "2a", 0, 0, 0], ["Mg", "2b", 0, 0.3323, 0.5], ["V", "2b", 0, 0.6676, 0.5], ["Br", "4c", 0.1228, 0.5047, 0.7144], ["Br", "4c", 0.1789, 0.8092, 0.7126], ["Br", "4c", 0.1942, 0.1818, 0.7116]], "relaxed_in": "r²SCAN+U+rVV10 (U = 1 eV on V)", "starting_structure": "a calculated one from the Alexandria database"}, "values": {"mean_charges_e": {"Tl": 0.73, "Mg": 1.71, "V": 1.64, "Br": -0.68}, "mean_basin_volumes_Å3": {"Tl": 32.5, "Mg": 5.9, "V": 10.4, "Br": 37.6}}, "ground_state": {"method": "r²SCAN+U+rVV10", "program": "our DFT code", "energy_above_hull_meV_per_atom": 40, "magnetic_order": "ferromagnetic", "kind_of_order_is_decided_in_this_method": false}, "notes_on_the_results": {"notes": ["The remaining notes are on the crystal's structure and ground state.", "The crystal's relaxation began in space group P312 with 9 atoms in the primitive cell, and didn't keep that symmetry.", "The magnetic order is undecided, since the lowest states are too close to rank with confidence.", "The gap depends on the order: in r²SCAN+U+rVV10 and on the same k-points, another state, with opposed spins and no net moment, has a gap that is 0.08 eV wider."]}, "run_times": {"this_property": ["Our DFT code, r²SCAN+U+rVV10 single point with Bader charges (9 atoms, 160 k-points, spin-polarised): 92 s on 16 vCPUs (Intel Xeon)."]}}